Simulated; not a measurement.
{"formula": "Hf7B6CN2", "space_group": "Cmmm", "property": "electric field gradients and quadrupole couplings", "method": {"name": "r²SCAN", "program": "dft", "known_error": "In our tests on 74 crystals, 83 quadrupole couplings of various elements lay typically 10% from the measured ones, and within 25% four times in five, though small ones can be far off."}, "notes": ["The gradients are for atoms at rest. Vzz is the tensor's principal value of largest size. A coupling is the size of eQVzz/h, for the isotope's tabulated quadrupole moment Q (Stone, IAEA, INDC(NDS)-0833, 2021). A site's number counts its element's sites in the structure's order.", "Spin–orbit coupling is left out, which can move the gradients at and beside Hf. In our tests it moved some heavy elements' by next to nothing, and Bi's in Bi₂Se₃ by over half."], "caution": "Some of these results are doubtful; see the notes after them.", "structure": {"cell": {"a": 3.177, "b": 33.939, "c": 3.385}, "sites": [["Hf", "2a", 0, 0, 0], ["Hf", "4i", 0, 0.1302, 0], ["Hf", "4i", 0, 0.2903, 0], ["Hf", "4j", 0, 0.4348, 0.5], ["B", "4j", 0, 0.1828, 0.5], ["B", "4j", 0, 0.2365, 0.5], ["B", "4j", 0, 0.345, 0.5], ["C", "2c", 0.5, 0, 0.5], ["N", "4i", 0, 0.0663, 0]], "relaxed_in": "r²SCAN", "starting_structure": "a calculated one, made by putting other elements into a structure from the Materials Project or the Crystallography Open Database and relaxing it with the learned potential PET-OMat"}, "values": {"sites": {"Hf1": {"Vzz_1e21_V_per_m2": 2.62, "asymmetry": 0.36, "isotope": "177Hf", "quadrupole_coupling_size_MHz": 213, "highest_NQR_line_MHz": 45.1}, "Hf2": {"Vzz_1e21_V_per_m2": -15.1, "asymmetry": 0.42, "isotope": "177Hf", "quadrupole_coupling_size_MHz": 1228, "highest_NQR_line_MHz": 259}, "Hf3": {"Vzz_1e21_V_per_m2": 7.69, "asymmetry": 0.14, "isotope": "177Hf", "quadrupole_coupling_size_MHz": 627, "highest_NQR_line_MHz": 134}, "Hf4": {"Vzz_1e21_V_per_m2": -10.9, "asymmetry": 0.27, "isotope": "177Hf", "quadrupole_coupling_size_MHz": 890, "highest_NQR_line_MHz": 189}, "B1": {"Vzz_1e21_V_per_m2": -0.21, "asymmetry": 0.48, "Vzz_axis": "along c", "isotope": "11B", "quadrupole_coupling_size_MHz": 0.207, "highest_NQR_line_MHz": 0.107}, "B2": {"Vzz_1e21_V_per_m2": 0.11, "asymmetry": 0.66, "Vzz_axis": "along a", "isotope": "11B", "quadrupole_coupling_size_MHz": 0.107, "highest_NQR_line_MHz": 0.057}, "B3": {"Vzz_1e21_V_per_m2": -0.44, "asymmetry": 0.89, "Vzz_axis": "along c", "isotope": "11B", "quadrupole_coupling_size_MHz": 0.432, "highest_NQR_line_MHz": 0.243}, "C": {"Vzz_1e21_V_per_m2": -1.04, "asymmetry": 0.52}, "N": {"Vzz_1e21_V_per_m2": -2.18, "asymmetry": 0.25, "isotope": "14N", "quadrupole_coupling_size_MHz": 1.08, "highest_NQR_line_MHz": 0.877}}}, "ground_state": {"method": "r²SCAN", "program": "dft", "energy_above_hull_meV_per_atom": 47, "magnetic_order": "none"}, "notes_on_the_results": {"notes": ["By Löwdin's projections, B1's p orbital along the axis of Vzz holds 0.94 electrons, and the two across it 0.84 each on average; B2's p orbital along the axis of Vzz holds 0.83 electrons, and the two across it 0.88 each on average; B3's p orbital along the axis of Vzz holds 0.94 electrons, and the two across it 0.86 each on average. These counts move charge from anions to cations, so they compare only between sites with like neighbours, and to about 0.03 electron. In our tests an imbalance of under 0.2 electron followed the gradient poorly.", "At Hf1, Hf2, Hf3, Hf4, C and N, a coarser mesh of k-points may change the gradient by up to a quarter, or by 0.04 × 10²¹ V/m² where it is small.", "Where the asymmetry is near 1, Vzz's sign and axis say little."]}, "run_times": {"this_property": ["r²SCAN single point with electric field gradients, 2 runs (16 atoms): 15 s (880 k-points) and 22 s (1,280 k-points) on 16 vCPUs (AMD EPYC).", "r²SCAN single point (16 atoms, 880 k-points): 35 s on 16 vCPUs (Intel Xeon).", "Together these used 19 vCPU-minutes."]}}